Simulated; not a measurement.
{"formula": "Ti5TaN6", "space_group": "C2/m", "property": "electric field gradients and quadrupole couplings", "method": {"name": "r²SCAN", "program": "dft", "known_error": "In our tests on 74 crystals, 83 quadrupole couplings of various elements lay typically 10% from the measured ones, and within 25% four times in five, though small ones can be far off."}, "notes": ["The gradients are for atoms at rest. Vzz is the tensor's principal value of largest size. A coupling is the size of eQVzz/h, for the isotope's tabulated quadrupole moment Q (Stone, IAEA, INDC(NDS)-0833, 2021). A site's number counts its element's sites in the structure's order.", "Spin–orbit coupling is left out, which can move the gradients at and beside Ta. In our tests it moved some heavy elements' by next to nothing, and Bi's in Bi₂Se₃ by over half."], "caution": "Some of these results are doubtful; see the notes after them.", "values": {"sites": {"Ti1": {"Vzz_1e21_V_per_m2": 0.38, "asymmetry": 0.4, "isotope": "49Ti", "quadrupole_coupling_size_MHz": 2.27, "highest_NQR_line_MHz": 0.478}, "Ti2": {"Vzz_1e21_V_per_m2": 0.25, "asymmetry": 0.42, "isotope": "49Ti", "quadrupole_coupling_size_MHz": 1.47, "highest_NQR_line_MHz": 0.309}, "Ti3": {"Vzz_1e21_V_per_m2": -0.28, "asymmetry": 0.37, "isotope": "49Ti", "quadrupole_coupling_size_MHz": 1.68, "highest_NQR_line_MHz": 0.355}, "Ta": {"Vzz_1e21_V_per_m2": 0.67, "asymmetry": 0.48, "isotope": "181Ta", "quadrupole_coupling_size_MHz": 51.4, "highest_NQR_line_MHz": 10.7}, "N1": {"Vzz_1e21_V_per_m2": -0.17, "asymmetry": 0.72, "Vzz_axis": "along its bonds to Ta and Ti", "isotope": "14N", "quadrupole_coupling_size_MHz": 0.082, "highest_NQR_line_MHz": 0.076}, "N2": {"Vzz_1e21_V_per_m2": -0.19, "asymmetry": 0.38, "Vzz_axis": "along its bonds to Ta and Ti", "isotope": "14N", "quadrupole_coupling_size_MHz": 0.092, "highest_NQR_line_MHz": 0.078}}}, "structure": {"cell": {"a": 5.222, "b": 9.048, "c": 5.221, "beta": 109.46}, "sites": [["Ti", "2a", 0, 0, 0], ["Ti", "4g", 0, 0.3307, 0], ["Ti", "4h", 0, 0.1662, 0.5], ["Ta", "2d", 0, 0.5, 0.5], ["N", "4i", 0.2485, 0, 0.753], ["N", "8j", 0.2484, 0.1679, 0.2492]], "relaxed_in": "r²SCAN", "starting_structure": "a calculated one from the Alexandria database"}, "ground_state": {"method": "r²SCAN", "program": "dft", "energy_above_hull_meV_per_atom": 39, "magnetic_order": "none"}, "notes_on_the_results": {"notes": ["At N1, a coarser mesh of k-points changes the gradient by 6%.", "By Löwdin's projections, N1's p orbital along the axis of Vzz holds 1.44 electrons, and the two across it 1.44 each on average; N2's p orbital along the axis of Vzz holds 1.44 electrons, and the two across it 1.43 each on average. These counts move charge from anions to cations, so they compare only between sites with like neighbours, and to about 0.03 electron. In our tests an imbalance of under 0.2 electron followed the gradient poorly.", "At Ti1, Ti2, Ti3 and Ta, a coarser mesh of k-points may change the gradient by up to a quarter, or by 0.04 × 10²¹ V/m² where it is small."]}, "run_times": {"this_property": ["r²SCAN single point with electric field gradients, 2 runs (12 atoms): 8 s (900 k-points) and 22 s (12×12×12 k-mesh) on 16 vCPUs (AMD EPYC).", "r²SCAN single point (12 atoms, 900 k-points): 15 s on 16 vCPUs (AMD EPYC).", "Together these used 12 vCPU-minutes."]}}